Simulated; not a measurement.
{"formula": "Ba2SrReO6", "space_group": "R-3", "property": "effective masses", "method": {"name": "r²SCAN without spin–orbit coupling or phonons, as the bare bands' conductivity masses, averaged over each edge's carriers at 300 K", "program": "The DFT code and BoltzTraP2 26.3.1", "known_error": "We have no test on magnets, whose masses depend strongly on the functional."}, "notes": ["A carrier's mass is the harmonic mean over directions.", "The distance to the next band is the least at one k-point, among the states within 0.1 eV of the edge.", "A density-of-states mass is that of one band with both spins which would hold as many carriers.", "The moments are held in their order, which a real crystal may have lost at 300 K. Another order, even of nearly the same energy, can halve or double a heavy mass.", "Coordinates of k are in the reciprocal axes of the conventional cell.", "The remaining notes are on the crystal's structure and ground state.", "The ground state's two gaps alone don't show whether spin–orbit coupling has inverted the bands.", "The magnetic orders were compared without spin–orbit coupling, which is strong on Re, and can change which is lowest.", "r²SCAN can choose the wrong magnetic order, or give one to a crystal that really has none."], "caution": "Some of these results are doubtful; see the notes after them.", "structure": {"cell": {"a": 6.116, "c": 14.531}, "sites": [["Ba", "6c", 0, 0, 0.2523], ["Sr", "3a", 0, 0, 0], ["Re", "3b", 0, 0, 0.5], ["O", "18f", 0.0415, 0.4635, 0.2414]], "relaxed_in": "r²SCAN", "starting_structure": "a calculated one, made by putting other elements into a structure from the Materials Project or the Crystallography Open Database and relaxing it with the learned potential PET-OMat"}, "values": {"electron_mass_mₑ": 2.7, "electron_masses_by_direction_mₑ": {"in the ab plane": 4.4, "along c": 1.5}, "electron_density_of_states_mass_mₑ": 4.0, "effective_density_of_conduction_states_at_300_K_per_cm3": 2e+20, "conduction_bottom_at": "near k = (0.08, 0.1, 0.07)", "distance_to_the_next_conduction_band_of_its_spin_eV": 0.0, "distance_to_the_conduction_bottom_of_the_other_spin_eV": 0.11, "hole_mass_mₑ": 2.8, "hole_masses_by_direction_mₑ": {"in the ab plane": 3.0, "along c": 2.5}, "hole_density_of_states_mass_mₑ": 7.8, "effective_density_of_valence_states_at_300_K_per_cm3": 5.5e+20, "valence_top_at": "near k = (0.49, 0.01, 0.2)", "distance_to_the_next_valence_band_of_its_spin_eV": 2.58, "distance_to_the_valence_top_of_the_other_spin_eV": 2.58}, "ground_state": {"method": "r²SCAN", "program": "dft", "energy_above_hull_meV_per_atom": 0, "magnetic_order": "ferromagnetic"}, "notes_on_the_results": {"notes": ["Spin–orbit coupling, which is left out, takes much of r²SCAN's gap, so the real masses may be far from these, and even several times lighter.", "The valence band comes within 0.02 eV of its top at a point near k = (0.5, 0, 0.17) too.", "HSE06 puts the valence top at zone-boundary point k = (0.5, 0, 0.5), so the holes' masses may differ from these.", "The gap of these bands, 0.15 eV, is well under HSE06's, 1.30, but HSE06 can overstate the gaps of such compounds, so either may be the nearer.", "The real crystal may be a metal, without these band edges.", "A check of the slopes at some points suggests that the interpolation makes the electrons about 13% too heavy.", "The remaining notes are on the crystal's structure and ground state.", "The crystal's relaxation began in space group C2/m with 10 atoms in the primitive cell, and didn't keep that symmetry, though it ended within 0.03 Å of some that it had lacked.", "Without a U, the gap in r²SCAN of a compound with moments on an open d shell can be several times too narrow."]}, "run_times": {"this_property": ["r²SCAN single point with band energies, 6 runs (10 atoms, 252 k-points, spin-polarised): from 15 s (bands at 2 k-points) to 27 s (bands at 320 k-points) on 16 vCPUs (AMD EPYC), summing to 2.0 min.", "BoltzTraP2, band interpolation and Boltzmann transport (10 atoms, 5 bands, 705 irreducible k-points): 12 s on 4 vCPUs (Intel Xeon).", "Together these used 33 vCPU-minutes."]}}